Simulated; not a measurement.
{"formula": "Rb4PbCu3F12", "space_group": "Im-3m", "property": "Bader charges", "method": {"name": "r²SCAN+U (U = 3 eV on Cu), with Bader's analysis of the density", "program": "our DFT code", "known_error": "In our tests on over 100 crystals, our DFT code's and VASP's mean charges of an element differed by 0.01 e in the median, and by about 0.3 e at most, in perchlorates, where our DFT code's match a calculation with all the electrons."}, "notes": ["A Bader charge is not an oxidation state: in a salt it's usually smaller, and in an alloy it also counts how the atoms share the space.", "Our own script averages the atoms' charges, and gives any maximum of the density on a bond between two like atoms of a non-metal or metalloid to those atoms.", "The values leave out spin–orbit coupling.", "The remaining notes are on the crystal's structure and ground state.", "In our tests on five chlorides and bromides, the gap in r²SCAN with a U was up to 1.5 eV too narrow. We have tested no fluoride, whose gap may be several eV too narrow.", "r²SCAN+U can choose the wrong magnetic order, or give one to a crystal that really has none.", "Where Cu is beyond divalent, the gap and the moments can be false: r²SCAN with a U gave both to LaCuO₃, whose films are paramagnetic metals (Wang et al., arXiv:2504.07369, 2025)."], "values": {"mean_charges_e": {"Rb": 0.9, "Pb": 1.62, "Cu": 1.44, "F": -0.8}, "mean_basin_volumes_Å3": {"Rb": 23.5, "Pb": 19.1, "Cu": 8.9, "F": 14.1}}, "structure": {"cell": {"a": 8.519}, "sites": [["Rb", "8c", 0.25, 0.25, 0.25], ["Pb", "2a", 0, 0, 0], ["Cu", "6b", 0, 0.5, 0.5], ["F", "12d", 0.25, 0, 0.5], ["F", "12e", 0.278, 0, 0]], "relaxed_in": "r²SCAN+U (U = 3 eV on Cu)", "starting_structure": "a calculated one from the Alexandria database"}, "ground_state": {"method": "r²SCAN+U", "program": "our DFT code", "energy_above_hull_meV_per_atom": 45, "magnetic_order": "antiferromagnetic"}, "run_times": {"this_property": ["Our DFT code, r²SCAN+U single point with Bader charges (40 atoms, 54 k-points, spin-polarised): 32 s on 16 vCPUs (Intel Xeon)."]}}